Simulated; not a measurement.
{"series": "The I1 stacking fault on (0 0 0 1) in wurtzite AlN, by free carriers", "what_changes": "the free carriers", "about": "These values are gathered from the members' own records, and the series may have further members that aren't given here. A pair of members is compared in the methods that have both. The methods disagree on it if two put it in opposite orders, each by more than any stated margin, and it's otherwise too close to tell if one is within that margin. Signs are counted likewise. A percentage is null where the mean size is within the margin. Agreement between methods doesn't show that they're right.", "quantities": [{"quantity": "the fault's energy, in mJ/m²", "methods_and_checks": [{"for": ["10×10²⁰ free electrons per cm³", "2×10²⁰ free electrons per cm³", "2×10²⁰ free holes per cm³", "10×10²⁰ free holes per cm³"], "about": "r²SCAN relaxed a member in the DFT code, with plane waves and PAW, and any other functional is a single point on that structure, scaled to its own volume but for HSE06 and TASK. The carriers have a uniform background of opposite charge in place of dopants, in the neutral crystal's lattice. The smearing weakens their binding, and a deep level can draw only on the carriers of this short cell. Against measured intrinsic, I2 and single Shockley faults in 20 semiconductors, the median error was 10% (6 mJ/m²) in r²SCAN, 11% in HSE06, 18% in PBEsol and 29% in LDA. r²SCAN missed by a factor of 1.7 to 4.6 in ZnO, where it was low, and in GaN, InN, BeO, ZnS and ZnSe, where it was high. Other stackings' energies weren't checked. The effect of strain or of carriers hasn't been checked against measurements."}, {"for": ["none"], "about": "r²SCAN relaxed a member in the DFT code, with plane waves and PAW, and any other functional is a single point on that structure, scaled to its own volume but for HSE06 and TASK. Against measured intrinsic, I2 and single Shockley faults in 20 semiconductors, the median error was 10% (6 mJ/m²) in r²SCAN, 11% in HSE06, 18% in PBEsol and 29% in LDA. r²SCAN missed by a factor of 1.7 to 4.6 in ZnO, where it was low, and in GaN, InN, BeO, ZnS and ZnSe, where it was high. Other stackings' energies weren't checked."}], "members": [{"member": "10×10²⁰ free electrons per cm³", "note": "In HSE06 the DFT code warned of excitonic_instability. That is a numerical caution on a cell with little or no gap, and not a finding.", "r2SCAN": -7.5, "HSE06": -13.8, "PBEsol": -12.2, "LDA": -34.5}, {"member": "2×10²⁰ free electrons per cm³", "r2SCAN": 93.4, "HSE06": 99.1, "PBEsol": 84.9, "LDA": 70.9}, {"member": "none", "r2SCAN": 106.0, "HSE06": 116.0, "PBEsol": 97.0, "LDA": 99.9}, {"member": "2×10²⁰ free holes per cm³", "r2SCAN": 105.0, "HSE06": 115.0, "PBEsol": 96.5, "LDA": 99.3}, {"member": "10×10²⁰ free holes per cm³", "note": "In HSE06 the DFT code warned of excitonic_instability. That is a numerical caution on a cell with little or no gap, and not a finding.", "r2SCAN": 107.0, "HSE06": 119.0, "PBEsol": 97.7, "LDA": 101.0}], "agreement": {"margin": 2.0, "all methods": {"on_each_member's_sign": {"agree": 5, "disagree": 0}, "on_each_pair's_order": {"agree": 7, "disagree": 0, "too_close_to_tell": 3}}, "HSE06 against r2SCAN": {"on_each_member's_sign": {"agree": 5, "disagree": 0}, "on_each_pair's_order": {"agree": 7, "disagree": 0, "too_close_to_tell": 3}, "mean_difference": 6.28, "mean_absolute_difference_as_percent_of_the_mean_size": 10.5, "mean_absolute_difference_in_changes_between_members_as_percent_of_their_mean_size": 16.9}, "PBEsol against r2SCAN": {"on_each_member's_sign": {"agree": 5, "disagree": 0}, "on_each_pair's_order": {"agree": 7, "disagree": 0, "too_close_to_tell": 3}, "mean_difference": -8.0, "mean_absolute_difference_as_percent_of_the_mean_size": 9.5, "mean_absolute_difference_in_changes_between_members_as_percent_of_their_mean_size": 4.0}, "LDA against r2SCAN": {"on_each_member's_sign": {"agree": 5, "disagree": 0}, "on_each_pair's_order": {"agree": 7, "disagree": 0, "too_close_to_tell": 3}, "mean_difference": -13.5, "mean_absolute_difference_as_percent_of_the_mean_size": 16.1, "mean_absolute_difference_in_changes_between_members_as_percent_of_their_mean_size": 24.5}}}]}